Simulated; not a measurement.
{"formula": "TmMoO4Br", "space_group": "P-1", "property": "electric field gradients and quadrupole couplings", "method": {"name": "r²SCAN", "program": "our DFT code", "known_error": "In our tests on 74 crystals, 83 quadrupole couplings of various elements lay typically 10% from the measured ones, and within 25% four times in five, though small ones can be far off."}, "notes": ["The gradients are for atoms at rest. Vzz is the tensor's principal value of largest size. A coupling is the size of eQVzz/h, for the isotope's tabulated quadrupole moment Q (Stone, IAEA, INDC(NDS)-0833, 2021). A site's number counts its element's sites in the structure's order.", "Any hyperfine field from the 4f moments of Tm is left out.", "The remaining notes are on the crystal's structure and ground state.", "Tm is calculated as trivalent, with its 4f electrons held in the core, so their moment and levels are left out. Its PAW file is pslibrary's, regenerated with an added f projector that was set by agreement with VASP.", "Tm's empty 4f level may really lie below the conduction band, and narrow the gap.", "The gap in r²SCAN is usually too narrow, unless a real 4f level lies inside it."], "caution": "Some of these results are doubtful; see the notes after them.", "values": {"sites": {"Tm1": {"Vzz_1e21_V_per_m2": null}, "Tm2": {"Vzz_1e21_V_per_m2": null}, "Mo1": {"Vzz_1e21_V_per_m2": 4.28, "asymmetry": 0.44, "isotope": "95Mo", "quadrupole_coupling_size_MHz": 2.28, "highest_NQR_line_MHz": 0.659}, "Mo2": {"Vzz_1e21_V_per_m2": -5.68, "asymmetry": 0.48, "isotope": "95Mo", "quadrupole_coupling_size_MHz": 3.02, "highest_NQR_line_MHz": 0.87}, "O1": {"Vzz_1e21_V_per_m2": 3.74, "asymmetry": 0.98, "isotope": "17O", "quadrupole_coupling_size_MHz": 2.31, "highest_NQR_line_MHz": 0.614}, "O2": {"Vzz_1e21_V_per_m2": -3.11, "asymmetry": 0.68, "isotope": "17O", "quadrupole_coupling_size_MHz": 1.92, "highest_NQR_line_MHz": 0.537}, "O3": {"Vzz_1e21_V_per_m2": 3.87, "asymmetry": 0.52, "isotope": "17O", "quadrupole_coupling_size_MHz": 2.4, "highest_NQR_line_MHz": 0.686}, "O4": {"Vzz_1e21_V_per_m2": 2.46, "asymmetry": 0.58, "isotope": "17O", "quadrupole_coupling_size_MHz": 1.52, "highest_NQR_line_MHz": 0.432}, "O5": {"Vzz_1e21_V_per_m2": 3.12, "asymmetry": 0.6, "isotope": "17O", "quadrupole_coupling_size_MHz": 1.93, "highest_NQR_line_MHz": 0.546}, "O6": {"Vzz_1e21_V_per_m2": 2.73, "asymmetry": 0.65, "isotope": "17O", "quadrupole_coupling_size_MHz": 1.69, "highest_NQR_line_MHz": 0.474}, "O7": {"Vzz_1e21_V_per_m2": 2.56, "asymmetry": 0.6, "isotope": "17O", "quadrupole_coupling_size_MHz": 1.58, "highest_NQR_line_MHz": 0.448}, "O8": {"Vzz_1e21_V_per_m2": 2.92, "asymmetry": 0.73, "isotope": "17O", "quadrupole_coupling_size_MHz": 1.81, "highest_NQR_line_MHz": 0.499}, "Br1": {"Vzz_1e21_V_per_m2": 8.93, "asymmetry": 0.29, "Vzz_axis": "at 37° to its shortest bond (to Tm)", "isotope": "79Br", "quadrupole_coupling_size_MHz": 66.7, "highest_NQR_line_MHz": 33.8}, "Br2": {"Vzz_1e21_V_per_m2": 13.4, "asymmetry": 0.17, "Vzz_axis": "at 19° to its shortest bond (to Tm)", "isotope": "79Br", "quadrupole_coupling_size_MHz": 100.0, "highest_NQR_line_MHz": 50.2}}}, "structure": {"cell": {"a": 6.892, "b": 7.146, "c": 10.703, "alpha": 102.4, "beta": 108.04, "gamma": 95.41}, "sites": [["Tm", "2i", 0.122, 0.334, 0.2344], ["Tm", "2i", 0.1686, 0.0974, 0.7314], ["Mo", "2i", 0.2245, 0.8169, 0.1336], ["Mo", "2i", 0.2715, 0.5838, 0.6265], ["O", "2i", 0.0888, 0.0092, 0.1852], ["O", "2i", 0.1511, 0.6263, 0.199], ["O", "2i", 0.1564, 0.7771, 0.7037], ["O", "2i", 0.1524, 0.7366, 0.9571], ["O", "2i", 0.1666, 0.5018, 0.4478], ["O", "2i", 0.2295, 0.3903, 0.6971], ["O", "2i", 0.4621, 0.3459, 0.3317], ["O", "2i", 0.507, 0.1068, 0.7962], ["Br", "2i", 0.2356, 0.9905, 0.478], ["Br", "2i", 0.314, 0.2789, 0.0163]], "relaxed_in": "r²SCAN", "starting_structure": "a calculated one from the Materials Project"}, "ground_state": {"method": "r²SCAN", "program": "our DFT code", "energy_above_hull_meV_per_atom": 0, "magnetic_order_without_4f_moments": "none"}, "notes_on_the_results": {"notes": ["In 10²¹ V/m², Vzz comes out as −15.8 (asymmetry 0.87) at Tm1 and −17.3 (asymmetry 0.60) at Tm2. That isn't given as a value, since the 4f electrons are frozen as a round shell, which leaves out their own gradient.", "By Löwdin's projections, Br1's p orbital along the axis of Vzz holds 1.75 electrons, and the two across it 1.85 each on average; Br2's p orbital along the axis of Vzz holds 1.74 electrons, and the two across it 1.87 each on average. These counts move charge from anions to cations, so they compare only between sites with like neighbours, and to about 0.03 electron. In our tests an imbalance of under 0.2 electron followed the gradient poorly.", "Where the asymmetry is near 1, Vzz's sign and axis say little.", "The remaining notes are on the crystal's structure and ground state.", "Learned potentials relaxed some other structures of this formula and put them higher, and DFT didn't calculate them, so one may still be lower."]}, "run_times": {"this_property": ["Our DFT code, r²SCAN single point with electric field gradients (28 atoms, 84 k-points): 25 s on 16 vCPUs (AMD EPYC).", "Our DFT code, r²SCAN single point (28 atoms, 84 k-points): 27 s on 16 vCPUs (AMD EPYC).", "Together these used 14 vCPU-minutes."]}}